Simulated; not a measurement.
{"title": "Hydrogen abstraction by a radical, on β-Si₃N₄(0001) with 6.0 NH₂ and 6.0 NH per nm²: first SiH₂(NEt₂)₂ binds at N–H and loses NEt₂ as HNEt₂; and in this step the radical H takes a hydrogen from the grafted group's central atom", "sort": "hydrogen abstraction by a radical", "process": "Steps of this sort occur in a plasma's half-cycle of atomic layer deposition. These molecules and this surface are one of many combinations that were calculated for comparison, and need not be a working process.", "equation": "N–SiH₂(NEt₂)* + H → N–SiH(NEt₂)* + H₂", "notation": "A star marks what is bound to the surface. The atoms before a grafted atom count the surface's hydrogens that its ligands have taken, and it may be bonded to more. NEt₂ is diethylamido.", "surface": "β-Si₃N₄(0001) with 6.0 NH₂ and 6.0 NH per nm², carrying the product of N–H* + SiH₂(NEt₂)₂ → N–SiH₂(NEt₂)* + HNEt₂. Its Si atom is bonded to one NH of the face's own", "molecules": ["SiH₂(NEt₂)₂, bis(diethylamino)silane (BDEAS)", "H, hydrogen atom", "H₂, hydrogen"], "series": [{"series": "on several surfaces: first SiH₂(NEt₂)₂ binds at X–H and loses NEt₂ as HNEt₂; and in this step the radical H takes a hydrogen from the grafted group's central atom", "what_changes": "the surface", "here": "β-Si₃N₄(0001) with 6.0 NH₂ and 6.0 NH per nm²"}, {"series": "on β-Si₃N₄(0001) with 6.0 NH₂ and 6.0 NH per nm²: first SiH₂(NEt₂)₂ binds at N–H and loses NEt₂ as HNEt₂; and in this step the radical R takes a hydrogen from the grafted group's central atom", "what_changes": "the radical R", "here": "H"}], "method": {"slab": "The slab was cut from the bulk crystal, with five atomic planes. Its lowest layers are held at the bulk's places, and their cut bonds are capped with H. Its top was annealed with the learned potential PET-MAD-S 1.6, and r²SCAN+rVV10 then chose among several forms. The cell has r²SCAN+rVV10's own lattice constants. The crystal's own narrow channels run straight through the slab, to its held back. For this record DFT relaxed all but the 60 held atoms of the slab's 176 (Si₄₆C₄H₅₆N₇₀), in a periodic cell of 13.16 by 13.16 Å at 120° (1.50 nm²) that is 25 Å high. Any DFT that went into making the slab beforehand, as for its lattice constants, was done in our DFT code, another plane-wave PAW code.", "dft": "Plane-wave PAW DFT in VASP 6.6.1, with a cutoff of 500 eV, the Γ point alone, Gaussian smearing of 0.01 eV and a dipole correction. Each gas is one molecule in a box, at the same cutoff. The PAW datasets are VASP's C_GW_new, H_GW, N_GW_new and Si, whose projectors are applied in real space on slabs. Structures were converged on r²SCAN+rVV10's own forces, to 0.03 eV/Å unless a doubt says otherwise, by our optimiser, in which a learned potential only chooses the next point. Each energy is then a single point from a fresh start, with its total moment held at a whole number. Where a closed shell on a slab had orbitals that polarise easily, or a narrow gap, a start with opposed moments was tried too, and a triplet if that won, if the gap was narrow or, in r²SCAN+rVV10, if one atom had filled and empty levels close together. A molecule with a small gap was tried at other total moments. Other methods began from r²SCAN+rVV10's moments, and on a slab kept an open shell's total. The lowest state is given, and that search can miss a lower one. The values in HSE06-D3(BJ), rev-vdW-DF2 and RPBE are such single points on r²SCAN+rVV10's structures, and not those methods' own minima or saddles. RPBE has no dispersion term, so can put a state that dispersion binds, as it does a large adsorbed molecule, far too high. Short launches in RPBE start each run, seed its spins, and print the charges of r²SCAN+rVV10's orbitals, which they then hold still. Their energies and forces, of which VASP can warn, aren't used.", "search": "The radical was set down by rule at the 2 most open sites, and the path was sought in DFT from there, with no wider search. Another path, or another reaction altogether, may exist.", "clusters": "A value “on a cluster” is the slab's in HSE06-D3(BJ), plus the named method's less HSE06-D3(BJ)'s on H7N2Si, which is cut from each structure around the reacting atoms, with H on its 3 cut bonds. A gas is its own cluster. Those runs are PySCF's, all-electron and scalar-relativistic (X2C), with density fitting and no counterpoise correction. The functionals are in x2c-TZVPPall with added diffuse functions, and the VV10 and rVV10 terms are evaluated on densities that were converged without them. CCSD(T) is on restricted Hartree–Fock orbitals in x2c-TZVPPall, with a frozen core, and without the empty natural orbitals that MP2 and HSE06 hardly fill. MP2 adds those orbitals and the step to x2c-QZVPPall with diffuse functions, without extrapolating. Whatever the cluster leaves out, such as most of a molecule's binding by dispersion, stays the hybrid's. As a test of the cut, the change from r²SCAN+rVV10 to HSE06-D3(BJ) in the reaction energy differs by 0.01 eV between cluster and slab, or 2% of that value. In six other cases, ωB97M-V's values on a cluster lay a mean 0.07 eV (6%) from its values on the whole slab in our DFT code, mostly binding more, and 0.19 eV (25%) for one adsorption.", "zero_point_terms": "They are harmonic, from the vibrations of 7 atoms at and around the reacting bonds, with all the others held. Each is for r²SCAN+rVV10's own states, and needn't suit a method whose value is between others. DFT's are from central differences of 0.03 Å, which soften the turning of an X–H, so that a free H₂'s or HF's reads up to about 200i cm⁻¹. "}, "known_errors": ["This sort of step hasn't been checked against measurements. Where 17 of our saddles' energies from the gas were set against experiments, mostly for small molecules on silicon and metals, r²SCAN+rVV10 was off by 0.38 eV on average (70% of their mean size), and too low in 16. On the same structures the error was 0.30 eV (55%) in rev-vdW-DF2, 0.28 eV (51%) in RPBE. These checks, and any counts of repeated searches, are from calculations in our DFT code, another code. On our DFT code's structures for 81 cases, VASP's barriers and energies differed from that code's by a mean 0.016 eV in r²SCAN+rVV10 (1.4% of their mean size), by 0.009 eV or less in HSE06-D3(BJ) and RPBE (under 1%), and by 0.031 eV in rev-vdW-DF2 (3%). In the 38 quickest of 64 cases that were repeated whole, r²SCAN+rVV10's values differed by a median 0.013 eV (1%). But three of those searches ended with another path or site, and had values up to fourfold, or 1.5 eV, apart.", "In our DFT code, a finer k-mesh moved barriers and reaction energies by under 0.01 eV on average (under 1%), and by 0.17 eV at most.", "Energies are electronic ones, extrapolated to no smearing, with no zero-point, thermal or entropy terms and no spin–orbit coupling. They hold for this slab and coverage, and the slab's size wasn't varied for this case."], "reacting_bonds": {"site_and_mechanism": "from a SiH₂ bonded to two N", "bonds_to_form": ["H177–H161"], "bonds_to_break": ["Si159–H161"]}, "outcome": "No barrier was found along this path. DFT followed it downhill to the reacted state. It starts 0.08 eV below the reactants apart, with the gas's nearest atom 2.0 Å from one of the surface's. The path's largest rise is from the path's end to the products apart.", "values": [{"quantity": "barrier from the path's start to its end", "definition": "No saddle was found, in r²SCAN+rVV10. The other methods didn't test that.", "eV": {"r²SCAN+rVV10": 0.0}}, {"quantity": "largest rise", "definition": "Each method's own largest rise from one state to a later one, between the reactants and the products, among the states that it calculated. In r²SCAN+rVV10 it's from the path's end to the products apart.", "eV": {"r²SCAN+rVV10": 0.06, "CCSD(T) on a cluster": 0.07, "HSE06-D3(BJ)": 0.09, "rev-vdW-DF2": 0.07, "RPBE": 0.0, "ωB97M-V on a cluster": 0.06}, "agreement": "The slab's 3 methods with dispersion span 0.03 eV.", "zero_point_term_to_add_eV": {"r²SCAN+rVV10": -0.05}}, {"quantity": "reaction energy", "definition": "The energy of the products apart less that of the reactants apart. It's negative where the step releases energy. The surface after was relaxed from this path's end, and may not be in its lowest form.", "eV": {"r²SCAN+rVV10": -0.69, "CCSD(T) on a cluster": -0.55, "HSE06-D3(BJ)": -0.58, "rev-vdW-DF2": -0.83, "RPBE": -0.79, "ωB97M-V on a cluster": -0.49}, "agreement": "The slab's 3 methods with dispersion agree on the sign, and span 0.25 eV, or 36% of r²SCAN+rVV10's value. RPBE, without dispersion, has the same sign as r²SCAN+rVV10.", "zero_point_term_to_add_eV": {"r²SCAN+rVV10": 0.02}}, {"quantity": "reaction energy before anything leaves", "definition": "The energy of the path's end less that of the reactants apart.", "eV": {"r²SCAN+rVV10": -0.75, "CCSD(T) on a cluster": -0.62, "HSE06-D3(BJ)": -0.67, "rev-vdW-DF2": -0.91, "RPBE": -0.79, "ωB97M-V on a cluster": -0.56}, "agreement": "The slab's 3 methods with dispersion agree on the sign, and span 0.24 eV, or 32% of r²SCAN+rVV10's value. RPBE, without dispersion, has the same sign as r²SCAN+rVV10.", "zero_point_term_to_add_eV": {"r²SCAN+rVV10": 0.06}}, {"quantity": "desorption energy of what leaves", "definition": "The energy of the products apart less that of the path's end. It includes the surface's relaxation afterwards, and no barrier to it was searched for.", "eV": {"r²SCAN+rVV10": 0.06, "CCSD(T) on a cluster": 0.07, "HSE06-D3(BJ)": 0.09, "rev-vdW-DF2": 0.07, "RPBE": 0.0, "ωB97M-V on a cluster": 0.06}, "agreement": "The slab's 3 methods with dispersion agree on the sign, and span 0.03 eV.", "zero_point_term_to_add_eV": {"r²SCAN+rVV10": -0.05}}], "notes": ["A separate search over sites and conformers found no product of this equation alone that lies more than 0.05 eV below this path's.", "HSE06-D3(BJ)'s exact exchange is on VASP's coarser grid (PRECFOCK = Fast). "], "states": {"about": "All of these are r²SCAN+rVV10's, unless a key names another method. An atom's number is its place in the cell, and a bonded neighbour is any atom within about 1.3 times the sum of the covalent radii, which at a saddle can be a mere contact. Energies count from the surface before the step, with any arriving gas far away. Stiff vibrations are the harmonic ones above 1300 cm⁻¹, of the atoms around the reacting bonds alone. An atom's moment is that within its Voronoi cell. A slab's gap and edges are those of the whole thin slab at its k-points, surface states and underside included, so they aren't the material's own. Where a molecule has no bound empty level, its LUMO is a state of its box. The dipole is the whole cell's, and is positive where its positive end is on top. Bader's charges are from VASP's smooth valence density, in basins that critic2 found, and in tests lay up to 0.23 e from those of our DFT code (about 6% of Si's, and 10% of H's). ", "in_order": [{"state": "the surface before the step", "is": "a minimum", "lengths_Å": {"Si159–H161": 1.5}, "stiff_vibrations_per_cm": [2132, 2172, 3387], "bonded_neighbours_Å": {"Si159": "H160 1.49, H161 1.50, N134 1.70, N164 1.73", "H161": "Si159 1.50"}, "bader_charges_e": {"Si159": 2.87, "H161": -0.68}, "gap_eV": {"r²SCAN+rVV10": 3.77, "HSE06-D3(BJ)": 4.2}, "band_edges_from_the_vacuum_eV": {"r²SCAN+rVV10": {"highest_filled": -4.36, "lowest_empty": -0.6}, "HSE06-D3(BJ)": {"highest_filled": -4.97, "lowest_empty": -0.77}}, "dipole_e_Å": 0.65}, {"state": "the arriving gas", "is": "an atom of H", "bonded_neighbours_Å": {"H177": "none"}, "bader_charges_e": {"H177": 0.0}, "moments_muB": {"molecule": 1.0, "H177": 1.0}}, {"state": "the path's start", "is": "no minimum, but the point from which DFT's free relaxation began, as a rule placed it", "energy_eV": -0.08, "lengths_Å": {"H177–H161": 2.0, "Si159–H161": 1.51}}, {"state": "the path's end", "is": "a minimum", "energy_eV": -0.75, "lengths_Å": {"H177–H161": 0.75, "Si159–H161": 3.43}, "stiff_vibrations_per_cm": [2092, 3356, 4291], "bonded_neighbours_Å": {"Si159": "H160 1.50, N134 1.71, N164 1.73", "H161": "H177 0.75", "H177": "H161 0.75"}, "bader_charges_e": {"Si159": 2.15, "H161": 0.02, "H177": -0.04}, "moments_muB": {"cell": 1.0, "Si159": 0.56, "N164": 0.14}, "gap_eV": {"r²SCAN+rVV10": 2.07, "HSE06-D3(BJ)": 2.63}, "dipole_e_Å": 0.65}, {"state": "the surface after the step", "is": "a minimum", "stiff_vibrations_per_cm": [2087, 3368], "bonded_neighbours_Å": {"Si159": "H160 1.50, N134 1.71, N164 1.74"}, "bader_charges_e": {"Si159": 2.14}, "moments_muB": {"cell": 1.0, "Si159": 0.6, "N164": 0.14}, "gap_eV": {"r²SCAN+rVV10": 2.06, "HSE06-D3(BJ)": 2.65}, "band_edges_from_the_vacuum_eV": {"r²SCAN+rVV10": {"highest_filled": -3.78, "lowest_empty": -1.72}, "HSE06-D3(BJ)": {"highest_filled": -4.19, "lowest_empty": -1.54}}, "dipole_e_Å": 0.65}, {"state": "the leaving gas", "is": "a molecule of H₂", "lengths_Å": {"H177–H161": 0.74}, "stiff_vibrations_per_cm": [4385], "bonded_neighbours_Å": {"H161": "H177 0.74", "H177": "H161 0.74"}, "bader_charges_e": {"H161": 0.0, "H177": 0.0}, "homo_lumo_gap_eV": {"r²SCAN+rVV10": 10.86, "HSE06-D3(BJ)": 11.46}}]}, "structures": {"about": "Positions in Å of the reacting groups and the atoms that hold them, with the vacuum along +z. The slab is periodic in its plane, so two bonded atoms may be printed a cell apart. The minima and saddles are r²SCAN+rVV10's.", "the path's start": "N134 1.95 8.93 14.45; Si159 2.51 9.39 16.00; H160 3.84 10.04 16.00; H161 2.67 8.10 16.77; N164 1.49 10.54 16.78; H177 2.85 6.39 17.80", "the path's end": "N134 1.96 8.92 14.44; Si159 2.51 9.36 16.00; H160 3.82 10.08 16.00; H161 2.35 6.09 17.01; N164 1.46 10.48 16.80; H177 2.19 5.42 17.30"}, "run_times": ["search for the lowest product with the learned potential PET-MAD and D3(BJ), 2 runs (177 to 192 atoms): 597 to 1,353 s each on 16 vCPUs (AMD EPYC).", "first guesses at the step's saddles with the learned potential PET-MAD and D3(BJ) (192 atoms): 939 s on 16 vCPUs (AMD EPYC).", "relaxations with a learned potential, and not DFT (176 atoms): 78 s on one shared H100.", "checks of the proposed structures with the learned potential PET-MAD and D3(BJ) (192 atoms): 120 s on 8 vCPUs (AMD EPYC).", "single points of a molecule or a capped cluster in HSE06-D3(BJ), ωB97M-V, r²SCAN+rVV10, in a triple-zeta basis, in PySCF, 5 runs (1 to 10 atoms): 4 to 109 s each on 8 vCPUs (Intel Xeon).", "CCSD(T) of a molecule or a capped cluster in a triple-zeta basis, with MP2 in a quadruple-zeta one, in PySCF, 5 runs (1 to 10 atoms): 3 to 110 s each on 8 vCPUs (AMD EPYC, Intel Xeon)."]}